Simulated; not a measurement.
{"formula": "Y7In3N2", "space_group": "Cmmm", "property": "Bader charges", "method": {"name": "r²SCAN, with Bader's analysis of the density", "program": "our DFT code", "known_error": "In our tests on over 100 crystals, our DFT code's and VASP's mean charges of an element differed by 0.01 e in the median, and by about 0.3 e at most, in perchlorates, where our DFT code's match a calculation with all the electrons."}, "notes": ["Sites are numbered by element in the order of the structure's list, and are given only where an element's atoms differ by 0.05 e or more.", "A Bader charge is not an oxidation state: in a salt it's usually smaller, and in an alloy it also counts how the atoms share the space.", "Our own script averages the atoms' charges, and gives any maximum of the density on a bond between two like atoms of a non-metal or metalloid to those atoms.", "Electrons between the atoms, as in an electride, count as an atom's unless the density has a maximum there."], "values": {"mean_charges_e": {"Y": 1.49, "In": -2.09, "N": -2.07}, "charges_of_unlike_sites_e": {"Y1": 1.51, "Y2": 1.45, "Y3": 1.5, "Y4": 1.5, "In1": -2.37, "In2": -1.95}, "mean_basin_volumes_Å3": {"Y": 17.5, "In": 41.4, "N": 15.7}}, "structure": {"cell": {"a": 4.84, "b": 24.372, "c": 4.721}, "sites": [["Y", "2a", 0, 0, 0], ["Y", "4i", 0, 0.1992, 0], ["Y", "4i", 0, 0.398, 0], ["Y", "4j", 0, 0.0969, 0.5], ["In", "2c", 0.5, 0, 0.5], ["In", "4j", 0, 0.3065, 0.5], ["N", "4i", 0, 0.099, 0]], "relaxed_in": "r²SCAN", "starting_structure": "a calculated one from the Alexandria database"}, "ground_state": {"method": "r²SCAN", "program": "our DFT code", "energy_above_hull_meV_per_atom": 39, "magnetic_order": "none"}, "run_times": {"this_property": ["Our DFT code, r²SCAN single point with Bader charges (12 atoms, 360 k-points): 6 s on 16 vCPUs (AMD EPYC)."]}}